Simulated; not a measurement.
{"formula": "Ga3Ge", "space_group": "Fm-3m", "property": "phonon-limited electrical resistivity", "method": {"name": "An attempt at harmonic phonons and their coupling to the electrons by linear response in r²SCAN, without spin–orbit coupling", "program": "dft", "known_error": "In our tests, several metals that have been made had an imaginary phonon in PBEsol, and of the 48 that didn't, three had one in r²SCAN."}, "caution": "The crystal's structure or ground state is in some doubt; see the notes after the results.", "values": {"resistivity_300K_microohm_cm": null}, "structure": {"cell": {"a": 6.646}, "sites": [["Ga", "4a", 0, 0, 0], ["Ga", "8c", 0.25, 0.25, 0.25], ["Ge", "4b", 0.5, 0.5, 0.5]], "relaxed_in": "r²SCAN", "starting_structure": "a calculated one from the Alexandria database"}, "ground_state": {"method": "r²SCAN", "program": "dft", "energy_above_hull_meV_per_atom": 270, "magnetic_order": "none"}, "notes_on_the_results": {"notes": ["No value is given. In r²SCAN it has an imaginary harmonic phonon, of 5.3i meV at q = (0.5, 0.5, 0) in the reciprocal axes of the cell that is given. The crystal may distort, or be held by its atoms' own motion, or the functional may be wrong. In that phonon, Ga has 73% of the atoms' mean square displacement and Ge 27%. Of the mean square motion between Ga and its nearest neighbours (Ga and Ge), nearly all is across the bonds. The run stops at the first phonon past about 2.5i meV, so any that it hadn't reached may be more strongly imaginary.", "The remaining notes are on the crystal's structure and ground state.", "Another structure of this formula, one from the Materials Project in space group Pm-3m, lies 22 meV per atom below the crystal."]}, "run_times": {"this_property": ["r²SCAN single point (4 atoms, 5×5×5 k-mesh): 3 s on 4 vCPUs (Intel Xeon 6975P-C).", "r²SCAN relaxation, 2 runs (4 atoms, 4 steps): 4 s (8×8×8 k-mesh) and 6 s (14×14×14 k-mesh) on 4 vCPUs (Intel Xeon 6975P-C).", "r²SCAN DFPT electron–phonon coupling with its ground state, Boltzmann resistivity and Eliashberg equations, stopped early after an imaginary phonon (4 atoms, 432 k-points, 16-point q-mesh): 2.0 min on 16 vCPUs (AMD EPYC).", "Together these used 33 vCPU-minutes."]}}